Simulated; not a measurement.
{"formula": "Tl2TeI6", "space_group": "P2_1/c", "property": "the band gap in LAK, TASK, mTASK or HLE17, semilocal stand-ins for a hybrid", "method": {"name": "a meta-GGA made for gaps, starting from the crystal as relaxed in r²SCAN+rVV10", "program": "VASP 6.6.1", "settings": {"functional": "mTASK"}, "run_in": "mTASK", "in_general": "Each meta-GGA is self-consistent on the ground state's structure and magnetic order, without spin–orbit coupling. Against measured gaps, our mean signed errors for s–p semiconductors and for insulators over 4.5 eV were: TASK +0.1 and −0.5 eV, mTASK +0.4 and +0.5, LAK −0.2 and −2.4, HLE17 −0.3 and −1.7, and r²SCAN −0.6 and −2.5. All were low for oxides with empty d shells, and TASK averaged −0.7 in oxides and fluorides. VASP gives the levels, and our own scripts find the band edges. Any check in GPAW calls Libxc through a wrapper of our own for LAK and HLE17, and makes some of its PAW files afresh.", "caveats": ["With Tl, Pb or Bi, mTASK's gaps lay 1.0 eV over the measured ones on average in our six tests, partly for want of spin–orbit coupling."]}, "notes": ["With Tl, Pb or Bi, mTASK's gaps lay 1.0 eV over the measured ones on average in our six tests, partly for want of spin–orbit coupling."], "values": {"band_gap_in_mTASK_in_eV": 2.27, "excess_of_the_least_direct_gap_over_the_band_gap_in_mTASK_in_eV": 0.08}, "structure": {"cell": {"a": 7.682, "b": 8.34, "c": 13.541, "beta": 123.75}, "sites": [["Tl", "4e", 0.2903, 0.096, 0.753], ["Te", "2a", 0, 0, 0], ["I", "4e", 0.1619, 0.0061, 0.2553], ["I", "4e", 0.2266, 0.6947, 0.0394], ["I", "4e", 0.3616, 0.1917, 0.0443]], "relaxed_in": "r²SCAN+rVV10", "starting_structure": "a measured one from the Crystallography Open Database"}, "notes_on_the_results": {"notes": ["Band gap in mTASK, by VASP, on the structure that r²SCAN+rVV10 gave: 2.27 eV, indirect, from a point near k = (0.09, 0.21, −0.25) to the zone-boundary point k = (0.5, 0, 0). The least direct gap is 2.34 eV, at the zone-boundary point k = (0.5, 0, 0). Here k is in the reciprocal axes of the conventional cell.", "Band gap in r²SCAN+rVV10 itself, by our DFT code in the ground state: 1.67 eV, indirect, from a point near k = (0.08, 0.19, −0.26) to the zone-boundary point k = (0.5, 0, 0)."]}, "run_times": {"this_calculation": ["VASP, mTASK ground state and band-edge search (18 atoms, 18 k-points): 20 min on 16 vCPUs (AMD EPYC)."]}}